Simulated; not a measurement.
{"series": "Ions by the loss of Me from MMe3(SMe), in the gas", "what_changes": "the central atom, M", "about": "These values are gathered from the members' own records, and the series may have further members that aren't given here. A pair of members is compared in the methods that have both. The methods disagree on it if two put it in opposite orders, each by more than any stated margin, and it's otherwise too close to tell if one is within that margin. Signs are counted likewise. A percentage is null where the mean size is within the margin. Agreement between methods doesn't show that they're right.", "quantities": [{"quantity": "the threshold at 0 K of dissociative attachment, with the electron on what is lost, in eV", "methods_and_checks": ["A threshold is the least energy that an electron has to bring for the parts at rest, with no barrier or resonance calculated, and a negative one means that the step gives out energy. Single points in PySCF, in a triple-zeta basis with diffuse functions (quadruple zeta for CCSD(T)), on ωB97X-D3(BJ) structures, with a shared spin–orbit shift and, unless the value is vertical, zero-point energy. A member may never have been made. Each ion has the lowest form that any start reached. Other isomers weren't searched for, and may lie lower. Thresholds of attachment aren't checked against measurements."], "members": [{"member": "e⁻ + SiMe3(SMe) → SiMe2(SMe) + CH3⁻", "ωB97M-V": 3.88, "PBE0-D3(BJ)": 3.77, "r²SCAN-D4": 3.65, "B2GP-PLYP-D3(BJ)": 3.81, "CCSD(T)": 3.8}, {"member": "e⁻ + GeMe3(SMe) → GeMe2(SMe) + CH3⁻", "ωB97M-V": 3.27, "PBE0-D3(BJ)": 3.29, "r²SCAN-D4": 3.15, "B2GP-PLYP-D3(BJ)": 3.33, "CCSD(T)": 3.31}, {"member": "e⁻ + SnMe3(SMe) → SnMe2(SMe) + CH3⁻", "ωB97M-V": 2.85, "PBE0-D3(BJ)": 2.85, "r²SCAN-D4": 2.7, "B2GP-PLYP-D3(BJ)": 2.87, "CCSD(T)": 2.86}], "agreement": {"margin": 0.05, "all methods": {"on_each_member's_sign": {"agree": 3, "disagree": 0}, "on_each_pair's_order": {"agree": 3, "disagree": 0}}, "PBE0-D3(BJ) against ωB97M-V": {"on_each_member's_sign": {"agree": 3, "disagree": 0}, "on_each_pair's_order": {"agree": 3, "disagree": 0}, "mean_difference": -0.03, "mean_absolute_difference_as_percent_of_the_mean_size": 1.3, "mean_absolute_difference_in_changes_between_members_as_percent_of_their_mean_size": 12.6}, "r²SCAN-D4 against ωB97M-V": {"on_each_member's_sign": {"agree": 3, "disagree": 0}, "on_each_pair's_order": {"agree": 3, "disagree": 0}, "mean_difference": -0.167, "mean_absolute_difference_as_percent_of_the_mean_size": 5.0, "mean_absolute_difference_in_changes_between_members_as_percent_of_their_mean_size": 10.7}, "B2GP-PLYP-D3(BJ) against ωB97M-V": {"on_each_member's_sign": {"agree": 3, "disagree": 0}, "on_each_pair's_order": {"agree": 3, "disagree": 0}, "mean_difference": 0.00333, "mean_absolute_difference_as_percent_of_the_mean_size": 1.5, "mean_absolute_difference_in_changes_between_members_as_percent_of_their_mean_size": 12.6}, "CCSD(T) against ωB97M-V": {"on_each_member's_sign": {"agree": 3, "disagree": 0}, "on_each_pair's_order": {"agree": 3, "disagree": 0}, "mean_difference": -0.01, "mean_absolute_difference_as_percent_of_the_mean_size": 1.3, "mean_absolute_difference_in_changes_between_members_as_percent_of_their_mean_size": 11.7}}}, {"quantity": "the threshold at 0 K of dissociative ionisation, in eV", "methods_and_checks": ["A threshold is the least energy that an electron has to bring for the parts at rest, with no barrier or resonance calculated, and a negative one means that the step gives out energy. Single points in PySCF, in a triple-zeta basis with diffuse functions (quadruple zeta for CCSD(T)), on ωB97X-D3(BJ) structures, with a shared spin–orbit shift and, unless the value is vertical, zero-point energy. A member may never have been made. Each ion has the lowest form that any start reached. Other isomers weren't searched for, and may lie lower. The check that follows covers only the members that are marked as within it. On 16 measured thresholds of dissociative ionisation (of halomethanes, three hydrides and three carbonyls), ωB97M-V is off by a mean of 0.25 eV (2.1%), which passes the limit of 3% that was set beforehand, as do its trends."], "members": [{"member": "e⁻ + SiMe3(SMe) → SiMe2(SMe)⁺ + CH3 + 2 e⁻", "ωB97M-V": 9.84, "PBE0-D3(BJ)": 9.77, "r²SCAN-D4": 9.62, "B2GP-PLYP-D3(BJ)": 9.75, "CCSD(T)": 9.92}, {"member": "e⁻ + GeMe3(SMe) → GeMe2(SMe)⁺ + CH3 + 2 e⁻", "ωB97M-V": 9.48, "PBE0-D3(BJ)": 9.38, "r²SCAN-D4": 9.25, "B2GP-PLYP-D3(BJ)": 9.41, "CCSD(T)": 9.56}, {"member": "e⁻ + SnMe3(SMe) → SnMe2(SMe)⁺ + CH3 + 2 e⁻", "ωB97M-V": 9.22, "PBE0-D3(BJ)": 9.08, "r²SCAN-D4": 8.95, "B2GP-PLYP-D3(BJ)": 9.1, "CCSD(T)": 9.26}], "agreement": {"margin": 0.05, "all methods": {"on_each_member's_sign": {"agree": 3, "disagree": 0}, "on_each_pair's_order": {"agree": 3, "disagree": 0}}, "PBE0-D3(BJ) against ωB97M-V": {"on_each_member's_sign": {"agree": 3, "disagree": 0}, "on_each_pair's_order": {"agree": 3, "disagree": 0}, "mean_difference": -0.103, "mean_absolute_difference_as_percent_of_the_mean_size": 1.1, "mean_absolute_difference_in_changes_between_members_as_percent_of_their_mean_size": 11.3}, "r²SCAN-D4 against ωB97M-V": {"on_each_member's_sign": {"agree": 3, "disagree": 0}, "on_each_pair's_order": {"agree": 3, "disagree": 0}, "mean_difference": -0.24, "mean_absolute_difference_as_percent_of_the_mean_size": 2.5, "mean_absolute_difference_in_changes_between_members_as_percent_of_their_mean_size": 8.1}, "B2GP-PLYP-D3(BJ) against ωB97M-V": {"on_each_member's_sign": {"agree": 3, "disagree": 0}, "on_each_pair's_order": {"agree": 3, "disagree": 0}, "mean_difference": -0.0933, "mean_absolute_difference_as_percent_of_the_mean_size": 1.0, "mean_absolute_difference_in_changes_between_members_as_percent_of_their_mean_size": 8.1}, "CCSD(T) against ωB97M-V": {"on_each_member's_sign": {"agree": 3, "disagree": 0}, "on_each_pair's_order": {"agree": 3, "disagree": 0}, "mean_difference": 0.0667, "mean_absolute_difference_as_percent_of_the_mean_size": 0.7, "mean_absolute_difference_in_changes_between_members_as_percent_of_their_mean_size": 6.5}}}, {"quantity": "the threshold at 0 K of dissociative attachment, with the electron on what remains, in eV", "methods_and_checks": ["A threshold is the least energy that an electron has to bring for the parts at rest, with no barrier or resonance calculated, and a negative one means that the step gives out energy. Single points in PySCF, in a triple-zeta basis with diffuse functions (quadruple zeta for CCSD(T)), on ωB97X-D3(BJ) structures, with a shared spin–orbit shift and, unless the value is vertical, zero-point energy. A member may never have been made. Each ion has the lowest form that any start reached. Other isomers weren't searched for, and may lie lower. Thresholds of attachment aren't checked against measurements."], "members": [{"member": "e⁻ + SiMe3(SMe) → SiMe2(SMe)⁻ + CH3", "ωB97M-V": 2.56, "PBE0-D3(BJ)": 2.54, "r²SCAN-D4": 2.41, "B2GP-PLYP-D3(BJ)": 2.54, "CCSD(T)": 2.49}, {"member": "e⁻ + GeMe3(SMe) → GeMe2(SMe)⁻ + CH3", "ωB97M-V": 1.6, "PBE0-D3(BJ)": 1.63, "r²SCAN-D4": 1.43, "B2GP-PLYP-D3(BJ)": 1.63, "CCSD(T)": 1.61}, {"member": "e⁻ + SnMe3(SMe) → SnMe2(SMe)⁻ + CH3", "ωB97M-V": 0.86, "PBE0-D3(BJ)": 0.86, "r²SCAN-D4": 0.63, "B2GP-PLYP-D3(BJ)": 0.79, "CCSD(T)": 0.81}], "agreement": {"margin": 0.05, "all methods": {"on_each_member's_sign": {"agree": 3, "disagree": 0}, "on_each_pair's_order": {"agree": 3, "disagree": 0}}, "PBE0-D3(BJ) against ωB97M-V": {"on_each_member's_sign": {"agree": 3, "disagree": 0}, "on_each_pair's_order": {"agree": 3, "disagree": 0}, "mean_difference": 0.00333, "mean_absolute_difference_as_percent_of_the_mean_size": 1.0, "mean_absolute_difference_in_changes_between_members_as_percent_of_their_mean_size": 2.9}, "r²SCAN-D4 against ωB97M-V": {"on_each_member's_sign": {"agree": 3, "disagree": 0}, "on_each_pair's_order": {"agree": 3, "disagree": 0}, "mean_difference": -0.183, "mean_absolute_difference_as_percent_of_the_mean_size": 11.0, "mean_absolute_difference_in_changes_between_members_as_percent_of_their_mean_size": 4.7}, "B2GP-PLYP-D3(BJ) against ωB97M-V": {"on_each_member's_sign": {"agree": 3, "disagree": 0}, "on_each_pair's_order": {"agree": 3, "disagree": 0}, "mean_difference": -0.02, "mean_absolute_difference_as_percent_of_the_mean_size": 2.4, "mean_absolute_difference_in_changes_between_members_as_percent_of_their_mean_size": 5.9}, "CCSD(T) against ωB97M-V": {"on_each_member's_sign": {"agree": 3, "disagree": 0}, "on_each_pair's_order": {"agree": 3, "disagree": 0}, "mean_difference": -0.0367, "mean_absolute_difference_as_percent_of_the_mean_size": 2.6, "mean_absolute_difference_in_changes_between_members_as_percent_of_their_mean_size": 4.7}}}]}